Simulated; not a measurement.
{"formula": "Ag7In2Ga2", "space_group": "C2/m", "property": "electric field gradients and quadrupole couplings", "method": {"name": "r²SCAN", "program": "dft", "known_error": "In our tests on 74 crystals, 83 quadrupole couplings of various elements lay typically 10% from the measured ones, and within 25% four times in five, though small ones can be far off."}, "notes": ["The gradients are for atoms at rest. Vzz is the tensor's principal value of largest size. A coupling is the size of eQVzz/h, for the isotope's tabulated quadrupole moment Q (Stone, IAEA, INDC(NDS)-0833, 2021). A site's number counts its element's sites in the structure's order.", "Spin–orbit coupling is left out, which can move the gradients at and beside In. In our tests it moved some heavy elements' by next to nothing, and Bi's in Bi₂Se₃ by over half."], "caution": "Some of these results are doubtful; see the notes after them.", "structure": {"cell": {"a": 5.627, "b": 9.706, "c": 7.593, "beta": 94.95}, "sites": [["Ag", "2a", 0, 0, 0], ["Ag", "4i", 0.4722, 0, 0.1826], ["Ag", "8j", 0.1983, 0.2459, 0.1762], ["In", "4h", 0, 0.3298, 0.5], ["Ga", "4i", 0.05, 0, 0.6647]], "relaxed_in": "r²SCAN", "starting_structure": "a calculated one from the Alexandria database"}, "values": {"sites": {"Ag1": {"Vzz_1e21_V_per_m2": -4.27, "asymmetry": 0.62}, "Ag2": {"Vzz_1e21_V_per_m2": 3.81, "asymmetry": 0.94}, "Ag3": {"Vzz_1e21_V_per_m2": -3.57, "asymmetry": 0.58}, "In": {"Vzz_1e21_V_per_m2": -12.1, "asymmetry": 0.09, "isotope": "115In", "quadrupole_coupling_size_MHz": 226, "highest_NQR_line_MHz": 37.7}, "Ga": {"Vzz_1e21_V_per_m2": -12.4, "asymmetry": 0.14, "Vzz_axis": "towards a neighbouring Ga", "isotope": "69Ga", "quadrupole_coupling_size_MHz": 51.2, "highest_NQR_line_MHz": 25.7}}}, "ground_state": {"method": "r²SCAN", "program": "dft", "energy_above_hull_meV_per_atom": 65, "magnetic_order": "none"}, "notes_on_the_results": {"notes": ["By Löwdin's projections, Ga's p orbital along the axis of Vzz holds 0.93 electrons, and the two across it 0.67 each on average. These counts move charge from anions to cations, so they compare only between sites with like neighbours, and to about 0.03 electron. In our tests such counts followed large changes of a gradient, but not always those of about 10%.", "At Ag1, Ag2, Ag3 and In, a coarser mesh of k-points may change the gradient by up to a quarter, or by 0.04 × 10²¹ V/m² where it is small.", "Where the asymmetry is near 1, Vzz's sign and axis say little."]}, "run_times": {"this_property": ["r²SCAN single point with electric field gradients, 2 runs (11 atoms): 19 s (420 k-points) and 43 s (1,008 k-points) on 16 vCPUs (Intel Xeon).", "r²SCAN single point (11 atoms, 432 k-points): 11 s on 16 vCPUs (AMD EPYC).", "Together these used 19 vCPU-minutes."]}}